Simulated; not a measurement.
{"reaction": "GaMe(OH)2 → GaMe(OH) + OH", "what": "Loss of OH from dihydroxo(methyl)gallium as a radical, in the gas", "ligands": {"Me": "methyl", "OH": "hydroxo"}, "about": "Each species is calculated as one uncharged molecule in vacuum, in its lowest form found, whatever its form in a real solid, liquid or vapour. Molecules are chosen to fill series, and some have never been made.", "series": ["Loss of OH from MMe(OH)2 as a radical, in the gas", "Loss of X from GaMeX2 as a radical, in the gas", "Loss of OH from Ga(OH)2Z as a radical, in the gas", "Loss of OH from Ga(OH)ₙMe₃₋ₙ as a radical, in the gas"], "method": {"program": "The DFT code, in Gaussian basis sets, with all electrons and scalar relativity (X2C).", "structures": "Shapes, conformers and spins were searched with the learned potential OrbMol-v2. The lowest few of each spin were then relaxed in PBE0-D3(BJ), which also gave the harmonic vibrations. That used x2c-TZVPPall on C and H, and the energies' basis on other atoms.", "energies": "Single points on those structures, each with a search for lower electronic states, in x2c-TZVPPall (quadruple zeta from K on) with added diffuse functions, and with no counterpoise correction. Open shells are unrestricted, and so is a singlet where that lowers it. Each species has the spin that is lowest in ωB97M-V, which is the main method. ωB97M(2) is a double hybrid.", "CCSD(T)": "On restricted Hartree–Fock orbitals, in x2c-TZVPPall, plus MP2's change on going to x2c-QZVPPall with added diffuse functions. Hf to Hg instead have cc-pwCVTZ-PP and cc-pwCVQZ-PP, with core potentials. The valence is correlated, with any shells just under it, and the rest is frozen. It isn't extrapolated to a complete basis.", "thermal_terms": "An ideal gas at 1 bar, of rigid rotors with PBE0-D3(BJ)'s unscaled harmonic vibrations. The entropy of modes under about 100 cm⁻¹ is damped by Grimme's formula. Only one conformer counts, so entropies and free energies of floppy molecules are rough. All the methods share these terms, and the spin–orbit shift.", "charges_and_bond_orders": "Intrinsic charges and spin populations come from the DFT code's own form of intrinsic atomic orbitals, and bond orders are Wiberg–Mayer indices in similar orbitals.", "spin_orbit_coupling": "Only degenerate radicals' first-order lowering is counted, from their PBE0 orbitals, or for a free atom from the DFT code's built-in PBE atom."}, "check_against_measurements": "This reaction counts as unchecked, as the check had too few cases like it. On 36 measured main-group bond enthalpies (nearly all to H, halogens or alkyls, and none of them to Ga or In), ωB97M-V is off by a mean of 10 kJ/mol (3.1%), and passes the marks that were set beforehand.", "check_of_the_search": "Of 139 random reactions that were searched again, with 2.5 times the effort and other random starts, 0 of 263 species and 2 of 32 saddles came out over 4 kJ/mol lower. The largest fall in a barrier was 41 kJ/mol (13%). The reaction enthalpies moved by a mean of 0.1 kJ/mol (0.04%). That leaves out 1 whose repeat hadn't ended.", "products_less_reactants": {"enthalpy_at_298_K_kJ_per_mol": {"ωB97M-V": 434.6, "PBE0-D3(BJ)": 422.9, "r²SCAN-D4": 422.3, "ωB97M(2)": 443.2, "CCSD(T)": 445.3}, "agreement": "The 5 values agree on its sign. They span 23 kJ/mol, or 5% of ωB97M-V's.", "its_parts_kJ_per_mol": {"ωB97M-V electronic energy": 447.4, "spin–orbit shift": -0.8, "PBE0-D3(BJ) zero-point energy": -17.1, "heating to 298 K": 5.2}, "PBE0-D3(BJ)_entropy_at_298_K_J_per_mol_K": 160, "ωB97M-V_Gibbs_energy_at_1_bar_kJ_per_mol": {"298 K": 387, "500 K": 354, "700 K": 322}, "D3(BJ)_dispersion's_part_of_PBE0's_value_kJ_per_mol": 2.4}, "the_broken_bond_in_PBE0-D3(BJ)": {"ligand": "OH", "distances_Å": {"Ga–O": 1.785}, "bond_order": 0.84, "relaxed_force_constant_N_per_m": 358, "ligand's_intrinsic_charge_e": -0.45, "ligand's_Bader_charge_e": -0.66, "electronic_energy_to_part_the_unrelaxed_fragments_kJ_per_mol": 440, "their_relaxation_afterwards_kJ_per_mol": {"the rest": -5, "the ligand": 0}}, "ceilings_on_the_rate": {"method": "A rough ceiling, as no path was searched: the equilibrium constant, times the rate at which the two products would rejoin if every collision of hard spheres 5 Å across did so, and at most kT/h. A barrier to rejoining, a change of spin or the need to line up makes the real rate lower, perhaps by powers of ten. It's the forward rate alone, in the high-pressure limit, so a small molecule at a reactor's pressure can be far slower, and a surface far faster. The rates aren't checked against measurements, and an error of 10 kJ/mol changes one 8-fold at 300 °C. The methods share their entropies, whose error can be tenfold too, and isn't in the spread.", "200 °C": {"log10_of_the_rate_per_s": {"ωB97M-V": -29.6, "PBE0-D3(BJ)": -28.3, "r²SCAN-D4": -28.2, "ωB97M(2)": -30.5, "CCSD(T)": -30.8}, "spread_across_methods_in_powers_of_ten": 2.5, "in_ωB97M-V": {"set_by": "the products' parting", "ΔH_kJ_per_mol": 435, "log10_of_the_prefactor_of_exp(−ΔH/RT)_per_s": 18.4}}, "300 °C": {"log10_of_the_rate_per_s": {"ωB97M-V": -21.3, "PBE0-D3(BJ)": -20.2, "r²SCAN-D4": -20.1, "ωB97M(2)": -22.0, "CCSD(T)": -22.2}, "spread_across_methods_in_powers_of_ten": 2.1, "in_ωB97M-V": {"set_by": "the products' parting", "ΔH_kJ_per_mol": 434, "log10_of_the_prefactor_of_exp(−ΔH/RT)_per_s": 18.3}}, "400 °C": {"log10_of_the_rate_per_s": {"ωB97M-V": -15.4, "PBE0-D3(BJ)": -14.5, "r²SCAN-D4": -14.4, "ωB97M(2)": -16.1, "CCSD(T)": -16.2}, "spread_across_methods_in_powers_of_ten": 1.8, "in_ωB97M-V": {"set_by": "the products' parting", "ΔH_kJ_per_mol": 434, "log10_of_the_prefactor_of_exp(−ΔH/RT)_per_s": 18.2}}}, "species": [{"species": "GaMe(OH)2", "name": "dihydroxo(methyl)gallium", "formula": "CH5GaO2", "spin": "singlet", "starts_relaxed": {"by the learned potential": 32, "by DFT, until clearly higher": 2}, "in_PBE0-D3(BJ)": {"bonds_to_the_centre": [{"ligand": "Me", "count": 1, "distances_Å": {"Ga–C": 1.934}, "bond_order": 0.88, "relaxed_force_constant_N_per_m": 252, "ligand's_intrinsic_charge_e": -0.27}, {"ligand": "OH", "count": 1, "distances_Å": {"Ga–O": 1.775}, "bond_order": 0.87, "relaxed_force_constant_N_per_m": 380, "ligand's_intrinsic_charge_e": -0.45}, {"ligand": "OH", "count": 1, "distances_Å": {"Ga–O": 1.785}, "bond_order": 0.84, "relaxed_force_constant_N_per_m": 358, "ligand's_intrinsic_charge_e": -0.45}], "angles_degrees": {"C–Ga–O": [122, 127], "O–Ga–O": [111]}, "centre's_charge_e": {"intrinsic": 1.17, "Bader": 1.65}, "dipole_moment_D": 2.36, "highest_filled_level_eV": -8.51, "orbital_gap_eV": 7.74, "zero_point_energy_kJ_per_mol": 166.2, "entropy_at_298_K_J_per_mol_K": 341, "strongest_harmonic_infrared_bands_[cm⁻¹,km/mol]": [[335, 117], [405, 69], [687, 103], [706, 102], [860, 115]], "atoms_Å": "Ga 0.000 0.000 0.000; C 0.946 -1.574 -0.606; H 1.972 -1.321 -0.875; H 0.960 -2.326 0.181; H 0.458 -1.990 -1.488; O -0.696 0.111 1.629; H -1.131 0.950 1.788; O -0.310 1.496 -0.924; H 0.039 1.501 -1.815"}}, {"species": "GaMe(OH)", "name": "hydroxo(methyl)gallium", "formula": "CH4GaO", "spin": "doublet", "⟨S²⟩_in_ωB97M-V": 0.754, "starts_relaxed": {"by the learned potential": 32, "by DFT, until clearly higher": 3}, "in_PBE0-D3(BJ)": {"bonds_to_the_centre": [{"ligand": "Me", "count": 1, "distances_Å": {"Ga–C": 1.989}, "bond_order": 0.92, "relaxed_force_constant_N_per_m": 180, "ligand's_intrinsic_charge_e": -0.25}, {"ligand": "OH", "count": 1, "distances_Å": {"Ga–O": 1.8}, "bond_order": 0.94, "relaxed_force_constant_N_per_m": 324, "ligand's_intrinsic_charge_e": -0.44}], "angles_degrees": {"C–Ga–O": [113]}, "centre's_charge_e": {"intrinsic": 0.69, "Bader": 0.97}, "centre's_intrinsic_spin_population": 0.7, "dipole_moment_D": 1.21, "highest_filled_level_eV": -5.57, "orbital_gap_eV": 3.06, "zero_point_energy_kJ_per_mol": 126.6, "entropy_at_298_K_J_per_mol_K": 318, "strongest_harmonic_infrared_bands_[cm⁻¹,km/mol]": [[355, 76], [506, 11], [646, 118], [788, 115], [3920, 71]], "atoms_Å": "Ga 0.000 0.000 0.000; C 0.699 1.432 -1.190; H 1.358 2.061 -0.589; H 1.237 1.005 -2.034; H -0.142 2.020 -1.561; O 0.215 0.365 1.749; H -0.122 -0.293 2.358"}}, {"species": "OH", "name": "hydroxyl radical", "formula": "HO", "smiles": "[OH]", "spin": "doublet", "⟨S²⟩_in_ωB97M-V": 0.753}], "run_times": ["search over shapes, conformers and spins, with the learned potential OrbMol-v2, 3 runs (2 to 9 atoms): 14 to 52 s each on 4 vCPUs (AMD EPYC, Intel Xeon).", "PBE0-D3(BJ) relaxations and vibrations, in the DFT code, 3 runs (2 to 9 atoms): 5 to 127 s each on 4 vCPUs (AMD EPYC).", "single points in four functionals, with PBE0's charges and bond orders, in the DFT code, 3 runs (2 to 9 atoms): 8 to 55 s each on 4 vCPUs (AMD EPYC).", "CCSD(T) in a triple-zeta basis, and MP2 in a quadruple-zeta one, in the DFT code, 2 runs (7 to 9 atoms): 31 to 44 s each on 8 vCPUs (AMD EPYC).", "CCSD(T) in a triple-zeta basis, and MP2 in a quadruple-zeta one, in the DFT code (2 atoms): 3 s on 4 vCPUs (AMD EPYC).", "PBE0-D3(BJ) single points of the two unrelaxed fragments, in the DFT code (7 atoms): 7 s on 4 vCPUs (AMD EPYC)."]}